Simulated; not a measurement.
{"formula": "V3Ga", "space_group": "Pm-3n", "property": "sound speeds, the Debye temperature, and rough estimates of the thermal conductivity", "method": {"name": "Christoffel's equation for sound, starting from the crystal as relaxed in PBE+D3", "program": "dft", "run_in": "PBE+D3", "by_quantity": ["Debye temperature, longitudinal speed of sound, transverse speed of sound: PBE+D3, from the elastic constants"], "in_general": "The elastic constants, from strained cells in the ground state's own method, give the speeds and the Debye temperature. Cahill's model gives the conductivity of a glass, and Slack's formula a rough one for the crystal, with no scattering calculated and the anharmonicity guessed from Poisson's ratio. In our test on 51 measured crystals, with r²SCAN's elastic constants, Slack's was typically off by a factor of 2.6, either way. The ground state's own program gives the stresses. Our own scripts fit the elastic constants to them, and apply the published formulas."}, "values": {"longitudinal_sound_speed_of_a_polycrystal_in_km/s": 5.64, "shear_sound_speed_of_a_polycrystal_in_km/s": 2.01, "Debye_mean_of_the_sound_speeds_in_km/s": 2.25, "highest_sound_speed_in_any_direction_in_km/s": 5.93, "lowest_sound_speed_in_any_direction_in_km/s": 1.7, "acoustic_impedance_of_a_polycrystal_in_MRayl": 39.8, "Debye_temperature_from_the_elastic_constants_in_K": 285, "least_lattice_thermal_conductivity_at_300_K_by_Cahill's_model_in_W/(m_K)": 0.84, "lattice_thermal_conductivity_at_300_K_by_Slack's_formula_in_W/(m_K)": null}, "structure": {"cell": {"a": 4.716}, "sites": [["V", "6c", 0.25, 0, 0.5], ["Ga", "2a", 0, 0, 0]], "relaxed_in": "PBE+D3", "starting_structure": "a calculated one from the Materials Project"}, "notes_on_the_results": {"notes": ["Sound, from the elastic constants by the DFT code's PBE+D3: in a polycrystal 5.64 km/s lengthwise and 2.01 in shear, from a bulk modulus of 187 GPa, a shear modulus of 28.4 GPa and a density of 7.05 g/cm³. Its acoustic impedance is 39.8 MRayl.", "The three waves' speeds in km/s are 5.93, 1.70 and 1.70 along a. Over all directions they range from 1.70 to 5.93.", "Debye temperature: 285 K, from a mean speed of 2.25 km/s, which is over the single crystal's directions and weights the slowest waves most.", "Cahill's model gives 0.84 W/(m K) at 300 K for the conductivity that its lattice would have as a glass, which is roughly the least that it could have.", "In PBE+D3 it is a metal, whose electrons carry and scatter heat, so Slack's estimate is left out."]}, "run_times": {"this_calculation": ["PBE+D3 relaxation in a fixed cell for the elastic constants, 3 runs (8 atoms, 14×14×14 k-mesh, spin-polarised): from 11 s (1 step) to 4.2 min (5 steps) on 16 vCPUs, summing to 6.1 min."]}}